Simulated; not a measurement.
{"formula": "Mg2Ge", "space_group": "Fm-3m", "property": "point defect", "of": {"defect": "Sc on Mg's site"}, "method": {"name": "HSE06 supercell at one k-point, with the atoms held where r²SCAN left them after a search in PBEsol, and corrected for its size", "program": "VASP 6.6.1, with our DFT code for the band gap and the permittivities, and pydefect 0.10.1 for the correction", "known_error": "Twenty donors' levels were 0.13 eV from measured ones on average, but the eight deeper than 0.1 eV were 0.3 off and the worst 1.2."}, "notes": ["Charges from +1 to −1 were calculated, in a supercell of 48 atoms whose images lie 11.0 Å apart. There, at one mean-value k-point, away from Γ, VASP relaxed nine defect structures with PBEsol, and then, with r²SCAN, the best at each charge that the defect held. A relaxation stops, often at its first step in the second functional, once it is predicted to gain under 4 meV more in the first or 8 meV in the second, and that gain is counted. One that runs out of steps may have up to 50 meV left. The size correction (after Kumagai and Oba) uses a static permittivity of 19.6.", "Only the nearest neighbours are listed, so longer bonds may be left out.", "A shallow level's depth isn't the hybrid's own, since the model takes its mass and permittivity from the study in r²SCAN."], "caution": "Some of these results are doubtful; see the notes after them.", "values": {"host_band_gap_eV": 0.51, "stable_charges": [1, 0], "transition_levels": [{"charges": "+1/0", "above_valence_band_eV": 0.51, "below_conduction_band_eV": 0.0, "kind": "shallow donor"}]}, "structure": {"cell": {"a": 6.367}, "sites": [["Mg", "8c", 0.25, 0.25, 0.25], ["Ge", "4a", 0, 0, 0]], "relaxed_in": "r²SCAN", "starting_structure": "a measured one from the Crystallography Open Database"}, "ground_state": {"method": "r²SCAN", "program": "our DFT code", "energy_above_hull_meV_per_atom": 0, "magnetic_order": "none"}, "notes_on_the_results": {"notes": ["VASP then ran HSE06 on three of the defect's structures and on the perfect cell, with the atoms held. Those are the states that were stable in r²SCAN or might become so, and the hybrid hasn't tested any other charge. The valence-band top is the perfect cell's highest level, moved by r²SCAN's step from its k-point to the true top, and the gap of 0.5 eV is HSE06's by our DFT code.", "As the Fermi level rises through the gap, the defect's charge goes from +1 to 0. (+1/0) is shallow: no deeper state of its electron was found, and a hydrogen-like model with a calculated band mass of 0.26 free-electron masses binds it by under 0.01 eV. No negative state was found to be stable in the gap (though the crossing (+1/−1) lies only 0.20 eV inside the conduction band).", "Counting from the valence-band top, the study from r²SCAN's energies, in the same gap, has (+1/0) shallow, under 0.01 eV from the conduction-band bottom by a hydrogen-like model.", "At a charge of +1, it has 4 Ge at 2.71 Å and 6 Mg at 3.23 Å, where Mg had 4 Ge at 2.76 Å and 6 Mg at 3.18 Å.", "Where Sc has a partly filled d or f shell, its levels are less sure, since its structures and spins are r²SCAN's, and a hybrid too can misplace such a shell. At a charge of −1 the extra electrons spread widely from each of the search's usual starting structures that settled in PBEsol, whose conduction band lies too low. So four distorted starting structures were relaxed again at a k-point where that band lies 0.61 eV higher. None gave a settled structure with those electrons localised in the gap. A DX centre isn't ruled out.", "The remaining notes are on the crystal's structure and ground state.", "In r²SCAN, a gap as narrow as this crystal's is often half the real one, or less."]}, "run_times": {"this_property": ["Our DFT code, r²SCAN single point (3 atoms, 5×5×5 k-mesh): 3 s on 4 vCPUs (Intel Xeon).", "Our DFT code, HSE06 single point with band energies (3 atoms, 6×6×6 k-mesh, bands at 1 k-point): 9 s on 16 vCPUs (Intel Xeon).", "Our DFT code, r²SCAN single point with band energies (3 atoms, 7×7×7 k-mesh, bands at 4 k-points): 4 s on 4 vCPUs (Intel Xeon).", "Our DFT code, r²SCAN DFPT Γ-point phonons, permittivity and Born charges with their ground state (3 atoms, 6×6×6 k-mesh, 9×9×9 k-mesh for the density and further k-points of its own for the field's response): 27 s on 4 vCPUs (Intel Xeon).", "pydefect, finite-size charge corrections, 11 runs: 2 s each on 4 vCPUs (AMD EPYC), summing to 22 s.", "Its runs, timed or not, include those on the perfect crystal, and the semilocal search for the defect's structures."]}}